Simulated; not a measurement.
{"formula": "Co3Ru", "space_group": "P-6m2", "property": "thermal expansion", "method": {"name": "the quasi-harmonic approximation to first order (Grüneisen's relation), by finite displacements in r²SCAN", "program": "The DFT code for the forces and stresses, with our own scripts for the phonons and their sums", "known_error": "In our test of r²SCAN on 24 metals, mostly elements, the mean coefficient near 300 K was typically 10% from the measured one, and nine in ten were within 27%, while along an axis r²SCAN and PBEsol differed by up to 7 × 10⁻⁶/K in seven metals, and by 17 in a layered one."}, "notes": ["The phonons are frozen waves at 4 special wavevectors, in supercells of up to 32 atoms, with the crystal pulled and pushed by up to 0.8%.", "The wavevectors were chosen by the learned potential PET-OMat, which gives 11.4 × 10⁻⁶/K for the mean coefficient, on a structure that the potential relaxed and DFT didn't. In our tests such a set typically missed a denser one's mean coefficient by 1%, and one time in ten by 4%, and an axis by three times as much.", "The modes and the stiffness are kept as at 0 K, so above 300 K a real crystal's coefficient usually rises further than these do.", "The full quasi-harmonic approximation, which lets the crystal soften as it swells, is no surer than the first order. Here the full approximation takes each frequency as a straight line in the strain. In our test on seven cubic crystals, a fifth to a third of its rise over the first-order value came from that simplification.", "In our test, a finer set of wavevectors typically moved the Grüneisen parameter of a group of modes by under 0.1, but by up to 0.4, and its mean frequency by up to 6%.", "The listed modes are at the volume of 0 K, and their Grüneisen parameters are for pressure from all sides. A single mode's is less sure than a group's, above all at a low frequency.", "In a metal the axes are much less sure than their mean.", "Left out are defects, melting and other changes of phase, and any anharmonicity beyond the modes' shift with strain.", "The spins are held in their order of 0 K at every temperature, so the change of volume as that order is lost, as in Invar, is left out too, as is their heat capacity.", "In our test the first-order coefficient in plain r²SCAN was 15% too low for Ti, and 11% for Cu.", "Heat's excitation of an ion's low-lying d or f levels isn't calculated, so where such levels are unequally filled the axes can be far off.", "In our test of r²SCAN on magnetic metals, the mean coefficient was 1% too high for Fe, 18% too high for Co, 19% too low for Ni (against values from memory), and 2.4 times the measured one for Cr, which is near its Néel point.", "A mean coefficient is over the directions, and at one temperature unless a range is named. The bulk moduli are Reuss's bound. Those at 0 and 300 K are the static lattice's at those temperatures' volumes, so they have only the softening that comes from swelling. The modes are grouped by frequency, and their Grüneisen parameters are weighted by heat capacity. Those, the thermal pressures and any compliances are at the volume of 0 K with zero-point motion, and the mean coefficient is the thermal pressure over three times the modulus there.", "Wavevectors q are in the reciprocal axes of the conventional cell.", "The remaining notes are on the crystal's structure and ground state.", "r²SCAN puts the magnetic metals Cr, Fe and Co too low in energy beside many of their compounds, so one that has been made can seem unstable, most of all where that element is among its competing phases.", "r²SCAN can give a metal moments that are too large, or that the real one lacks, and can choose the wrong order."], "caution": "Some of these results are doubtful; see the notes after them.", "structure": {"cell": {"a": 2.574, "c": 8.062}, "sites": [["Co", "1a", 0, 0, 0], ["Co", "2h", "1/3", "2/3", 0.2428], ["Ru", "1b", 0, 0, 0.5]], "relaxed_in": "r²SCAN", "starting_structure": "an ordered model of a disordered alloy, made by putting other elements into a structure from the Materials Project or the Crystallography Open Database and relaxing it with the learned potential PET-OMat"}, "values": {"mean_linear_expansion_at_300_K_1e-6_per_K": 13.9, "expansion_by_axis_at_300_K_1e-6_per_K": {"a": 10.4, "b": 10.4, "c": 21}, "thermal_pressure_by_axis_at_300_K_MPa_per_K": {"a": 8.8, "b": 8.8, "c": 11.3}, "compliances_at_0_K_per_TPa": {"S11 + S12": 2.11, "S13": -0.73, "S33": 2.97}, "mean_linear_expansion_by_temperature_1e-6_per_K": {"100 K": 8.7, "200 K": 12.8, "300 K": 13.9, "400 K": 14.3, "500 K": 14.6, "700 K": 14.8, "1000 K": null, "1300 K": null}, "mean_linear_expansion_from_300_to_1000_K_1e-6_per_K": null, "fully_quasi_harmonic_expansion_at_300_K_1e-6_per_K": 15.4, "electrons_part_of_expansion_1e-6_per_K": 0.2, "mean_gruneisen_parameter_at_300_K": 2.85, "mean_frequency_by_third_of_the_modes_cm-1": {"lowest": 120, "middle": 184, "highest": 239}, "gruneisen_parameter_by_third_of_the_modes": {"lowest": 2.9, "middle": 2.9, "highest": 2.8}, "part_of_mean_expansion_by_third_of_the_modes_1e-6_per_K": {"lowest": 4.8, "middle": 4.5, "highest": 4.3}, "thermal_pressure_at_300_K_MPa_per_K": 9.7, "zero_point_swelling_percent_of_volume": 0.56, "volume_at_300_K_Å3_per_atom": 11.73, "density_at_300_K_g_per_cm3": 9.83, "static_bulk_modulus_GPa": 240, "bulk_modulus_at_0_K_GPa": 234, "bulk_modulus_at_300_K_GPa": 226, "heat_capacity_at_constant_pressure_at_300_K_J_per_K_mol_atoms": 24.8, "specific_heat_at_300_K_J_per_g_K": 0.356, "electrons_part_of_heat_capacity_J_per_K_mol_atoms": 0.6, "calculated_wavevectors": [{"at": "A", "percent_of_zone": 6.2, "modes_as_cm-1_and_gruneisen_parameter": [[51, 3.2], [51, 3.2], [69, 2.1], [69, 2.1], [111, 5.1], [111, 5.1], [116, 2.4], [140, 2.1], [147, 2.1], [147, 2.1], [238, 4.53], [267, 2.31]]}, {"at": "q = (1/4, 0, 1/2)", "percent_of_zone": 37.5, "modes_as_cm-1_and_gruneisen_parameter": [[95, 2.8], [110, 3.3], [126, 2.3], [131, 2.6], [149, 3.3], [176, 2.92], [184, 2.0], [194, 2.92], [203, 2.56], [214, 3.71], [240, 2.77], [263, 2.19]]}, {"at": "L", "percent_of_zone": 18.8, "modes_as_cm-1_and_gruneisen_parameter": [[113, 2.4], [137, 2.7], [139, 3.5], [141, 2.2], [173, 3.23], [186, 2.42], [194, 2.36], [202, 2.99], [234, 3.29], [235, 2.73], [248, 3.03], [260, 2.76]]}, {"at": "q = (1/4, 1/4, 1/2)", "percent_of_zone": 37.5, "modes_as_cm-1_and_gruneisen_parameter": [[101, 3.4], [138, 3.4], [152, 3.9], [177, 2.85], [181, 3.33], [186, 2.46], [201, 2.96], [221, 3.03], [227, 2.72], [241, 3.03], [241, 2.31], [258, 2.59]]}]}, "ground_state": {"method": "r²SCAN", "program": "dft", "energy_above_hull_meV_per_atom": 150, "magnetic_order": "antiferromagnetic"}, "notes_on_the_results": {"notes": ["By 1000 K its length along an axis has changed by over 1.7%, beyond which this first-order theory isn't trusted. At face value, and if the crystal stays solid, its mean coefficients in 10⁻⁶/K are 15.1 at 1000 K, 15.3 at 1300 K and an average of 14.7 from 300 to 1000 K, none of which is counted as a result.", "No mode at these wavevectors has a negative Grüneisen parameter.", "In DFT the crystal has no imaginary mode at the wavevectors that were calculated for these numbers, near the volume that zero-point motion gives it. The electrons are smeared by 0.25 eV, which can hide an instability that comes from states near the Fermi level. The crystal is stable throughout the zone in the learned potential PET-OMat, on a structure that the potential relaxed and DFT didn't.", "A separate calculation of its harmonic spectrum, by frozen waves, found no imaginary mode at its own wavevectors.", "The remaining notes are on the crystal's structure and ground state.", "Another structure of this formula, one built by analogy with a form of RuIr₃, in space group I4/mmm, lies 11 meV per atom below the crystal."]}, "run_times": {"this_property": ["The learned potential PET-OMat, relaxation, and quasi-harmonic phonons in supercells (4-atom unit cell): 35 s on 4 vCPUs (AMD EPYC).", "r²SCAN single point, 64 runs (spin-polarised): from 19 s (8 atoms, 286 k-points) to 4.8 min (32 atoms, 80 k-points) on 16 vCPUs (AMD EPYC), summing to 93 min.", "Together these used 25 vCPU-hours."]}}